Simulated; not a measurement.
{"subject": "Diffusion of one Na adatom on monolayer 1T-PtS₂", "series": ["Adatoms on monolayer 1T-PtS₂, in which the adatom changes", "Na adatoms on free-standing monolayers, in which the monolayer changes"], "substrate": "The cell has Pt₁₆S₃₂ and one adatom, in 14.09 × 14.09 Å at 60°, and is 18.0 Å high. The sheet is free-standing, with no atom held, and its unstrained r²SCAN+rVV10 lattice constant is 3.523 Å. The clean slab was relaxed in each semilocal method, also from one random shake, which found nothing lower by over 0.02 eV.", "method": {"r²SCAN+rVV10": "Plane-wave PAW in the DFT code, with a cutoff of 570 eV (the middle of a smooth one), 2 × 2 k-points centred on Γ, Gaussian smearing of 0.01 eV extrapolated to zero, and a dipole correction. Spin is collinear, with a free moment. Each site and saddle is converged to 0.03 eV/Å on DFT's own forces, and each saddle's DFT curvature along its path is negative or nearly zero, unless a doubt says otherwise. Forces had an SCF tolerance of 1e-6 eV an atom, which is looser than the default. Each energy had the default, and the program's search for lower electronic states.", "rev-vdW-DF2": "Converged in the same way at its own lattice constant (+0.8%), with a cutoff of 420 eV. Its points began at r²SCAN+rVV10's, and it had no search of its own for other sites or paths.", "PBEsol": "Converged in the same way at its own lattice constant (+0.3%), with a cutoff of 420 eV. Its points began at r²SCAN+rVV10's, and it had no search of its own for other sites or paths.", "HSE06+D3(BJ)": "Single points on r²SCAN+rVV10's structures, at 420 eV, with the search for lower electronic states. D3 has its published weights, under which its coefficients can jump along a path, so the barriers are HSE06's without it. Only each route's highest saddle was repeated.", "search": "The learned potential PET-MAD-S v1.6.0 and then PET-OMAD-S v1.0.0, corrected to this case's 26 r²SCAN+rVV10 points, proposed the structures. From 8 unlike places it found 2 sites and traced 1 path between sites. Exchange with the surface's atoms isn't covered. Every energy here is DFT's, but which sites a saddle joins, and the stability of each point in other directions, rest on that corrected potential.", "left_out": "The energies have no zero-point or thermal part, and no spin–orbit coupling. The cell is neutral, and the surface has no defects but those named."}, "known_errors": ["Against 87 measured barriers on flat faces, mostly of metals, r²SCAN+rVV10's median error is 26% (0.08 eV), more often too high than too low, which misses our mark of 20%. Between cases that share an adatom or a substrate and differ by over 0.1 eV, it has the right order in 169 of 186 pairs, with a mean error of 47% of the mean difference. The measurements have errors too, and those of different laboratories sometimes differ severalfold. Only 9 of them aren't on metals (Ge(001), Si(001), TiO2(110), graphene), and there the median error is 31% (0.09 eV), or 26% in PBEsol.", "Against 26 measured adsorption energies of metal atoms, nearly all on metals, r²SCAN+rVV10's median error is 26% (0.53 eV; always guessing the measured median gives 15%), and it binds too strongly in 21. That misses our mark of 10%.", "A harder search from other starts, begun on another potential, was made for 10 random cases of this sort. It changed 1 of 8 barriers by over 0.03 eV (+0.03 eV), and 1 more had a value in only one of the searches. Rearranged structures are only met by chance, and it met one over 0.1 eV below the usual search's lowest in none of those cases. In one its lowest site was 0.4 eV (15%) higher.", "In 5 random cases on sheets, a wider cell changed barriers by a mean of 0.01 eV (2% of their mean size) and at most 0.02 eV, and adsorption energies by a mean of 0.03 eV (1% of their mean size) and at most 0.08 eV. In 1 case the larger cell gave no barrier."], "meanings": "An adsorption energy is from the clean slab and the free atom, and is negative where the atom binds. A barrier for hopping is the highest saddle on the lowest route that was found from the adatom's lowest site to a copy of it, less that site's energy. A structure counts as rearranged, and not as a site, if an atom of the slab has left its place, or if the adatom lies over 2 Å below where it would touch the slab from above (by covalent radii).", "doubts": ["Some of these results are doubtful; see the notes after them."], "energies_eV": {"barrier for hopping, in the easiest direction": {"r²SCAN+rVV10": 0.102, "rev-vdW-DF2": 0.08, "PBEsol": 0.084, "HSE06": 0.089}, "adsorption energy": {"r²SCAN+rVV10": -1.943, "rev-vdW-DF2": -1.789, "PBEsol": -1.798, "HSE06+D3(BJ)": -1.814}}, "agreement_between_methods": ["The barrier for hopping spans 0.022 eV among these 4 methods, or 25% of their mean size.", "The adsorption energy spans 0.154 eV among these 4 methods, or 8% of their mean size.", "They agree on the sign of each energy that more than one of them gives."], "rates_per_second": {"about": "At 25, 100, 250 and 400 °C, for crossing one copy of that saddle from the site that its barrier counts from, by transition-state theory with no tunnelling or recrossing. Every method takes r²SCAN+rVV10's prefactors, which treat the adatom alone, on a held slab, as a quantum harmonic oscillator. The prefactors haven't been checked against measurements, and an error of 0.1 eV in a barrier changes a rate 49-fold at 25 °C and 5.6-fold at 400 °C.", "hopping, in the easiest direction": {"prefactor": "2.4e12, 2.4e12, 2.4e12, 2.4e12 (from vibrations of 3.1, 3.1 and 5.3 THz at the site, and 4.1 and 5.3 THz across the saddle)", "note": "The barrier is under 3 kT from 100 °C in rev-vdW-DF2, PBEsol and HSE06, and from 250 °C in r²SCAN+rVV10. The motion is then no longer by separate hops, and the rate is only a scale.", "r²SCAN+rVV10": "4.5e10, 1.0e11, 2.5e11, 4.1e11", "rev-vdW-DF2": "1.1e11, 2.0e11, 4.1e11, 6.0e11", "PBEsol": "9.1e10, 1.8e11, 3.7e11, 5.6e11", "HSE06": "7.5e10, 1.5e11, 3.3e11, 5.2e11", "fastest_over_slowest": "2.4, 2, 1.6, 1.5"}}, "routes_in_r²SCAN+rVV10": {"barrier for hopping, in the easiest direction": "Routes of this height span the whole plane. On the corrected potential one of them has 2 moves, of 2.0 and 2.0 Å, and advances by (-3.5, 0.0) Å."}, "sites_and_saddles_in_r²SCAN+rVV10": {"lowest site": {"place": "the site above Pt", "nearest_neighbours_A": "3 S at 2.79, 1 Pt at 3.21", "height_over_the_clean_slab's_outermost_atom_A": 1.94, "most_displaced_atom_of_the_slab": "Pt, by 0.03 Å", "adatom's_Bader_charge_e": 0.89, "adatom's_Hirshfeld_moment_muB": 0.01, "cell's_moment_muB": 0.5, "atoms_around_the_adatom_A": "Na 0.00 0.00 0.00; S 0.00 -2.02 -1.93; S 1.75 1.01 -1.93; S -1.75 1.01 -1.93; Pt 0.00 0.00 -3.21; S 0.00 4.06 -1.93; S 3.52 -2.03 -1.93; S -3.52 -2.03 -1.93"}, "saddle of the hop": {"energy_over_the_lowest_site_eV": 0.102, "place": "1.0 Å from the site above a chalcogen of the lower plane", "nearest_neighbours_A": "2 S at 2.71, 1 Pt at 3.48", "height_over_the_clean_slab's_outermost_atom_A": 2.05, "most_displaced_atom_of_the_slab": "S, by 0.04 Å", "adatom's_Bader_charge_e": 0.9, "adatom's_Hirshfeld_moment_muB": 0.01, "cell's_moment_muB": 0.47, "adatom's_rough_share_of_the_motion_along_the_path": 0.97, "atoms_around_the_adatom_A": "Na 0.00 0.00 0.00; S 1.76 -0.02 -2.05; S -1.76 -0.02 -2.05; Pt 0.00 -1.05 -3.31; S 0.00 2.99 -2.03; S 0.00 -3.06 -2.03"}, "other site 1": {"energy_over_the_lowest_site_eV": 0.015, "place": "the site above a chalcogen of the lower plane", "nearest_neighbours_A": "3 S at 2.79", "height_over_the_clean_slab's_outermost_atom_A": 1.94, "most_displaced_atom_of_the_slab": "S, by 0.02 Å", "adatom's_Bader_charge_e": 0.89, "adatom's_Hirshfeld_moment_muB": 0.0, "cell's_moment_muB": 0.5, "atoms_around_the_adatom_A": "Na 0.00 0.00 0.00; S 0.00 2.02 -1.92; S 1.75 -1.01 -1.92; S -1.75 -1.01 -1.92; Pt 1.76 1.02 -3.19; Pt -1.76 1.02 -3.19; Pt 0.00 -2.04 -3.19"}}, "clean_surface": {"band_edges_on_a_Γ_centred_3x3_mesh_from_the_vacuum_eV": {"r²SCAN+rVV10": [-6.68, -4.6], "HSE06+D3(BJ)": [-7.04, -4.33]}, "the_same_at_the_k_points_of_the_adatom's_runs,_which_can_miss_the_edges": {"r²SCAN+rVV10": [-6.68, -4.6], "HSE06+D3(BJ)": [-7.08, -4.33]}}, "free_atom": {"moment_muB": {"r²SCAN+rVV10": 1.0, "rev-vdW-DF2": 1.0, "PBEsol": 1.0, "HSE06+D3(BJ)": 1.0}}, "notes_on_the_results": {"doubts": ["In r²SCAN+rVV10 the lowest site, saddle of the hop and other site 1 have partly filled or nearly touching levels, so the energy and moment there may depend on the cell and the k-mesh, and no polaron was sought.", "For the saddle of the hop, the program warned in HSE06+D3(BJ) of changed filling.", "For the lowest site and saddle of the hop, the program warned in HSE06+D3(BJ) of excitonic instability.", "In HSE06+D3(BJ) the lowest site and saddle of the hop have partly filled or nearly touching levels, so the energy and moment there may depend on the cell and the k-mesh, and no polaron was sought."]}, "run_times": ["r²SCAN+rVV10 scan of a sheet's lattice constant in the DFT code (3 atoms): 19 s on 8 vCPUs (AMD EPYC).", "r²SCAN+rVV10 relaxation of a clean slab (48 atoms): 124 s on 16 vCPUs (AMD EPYC).", "search for sites and paths on the learned potential PET-MAD-S v1.6.0 (49 atoms): 66 s on 8 vCPUs (AMD EPYC).", "r²SCAN+rVV10 single points that steer the search in the DFT code, 4 runs (49 atoms): 13 to 19 s each on one H100.", "search for sites and paths on the learned potential PET-OMAD-S v1.0.0, corrected to the DFT points so far, 2 runs (49 atoms): 89 to 111 s each on 8 vCPUs (AMD EPYC, Intel Xeon).", "r²SCAN+rVV10 points that settle a minimum, and its search for lower states, in the DFT code, 2 runs (49 atoms): 43 to 45 s each on one H100.", "r²SCAN+rVV10 points that settle a saddle, and its search for lower states, in the DFT code (49 atoms): 58 s on one H100.", "r²SCAN+rVV10 single point of a clean slab, with the search for lower states, in the DFT code (48 atoms): 245 s on 16 vCPUs (AMD EPYC 9755).", "r²SCAN+rVV10 states of a free atom in the DFT code (1 atoms): 80 s on 8 vCPUs (Intel Xeon).", "r²SCAN+rVV10 single point of a clean slab, for its band edges, in the DFT code (48 atoms): 8 s on one H100.", "r²SCAN+rVV10 single points for the adatom's vibrations in the DFT code, 2 runs (49 atoms): 24 to 29 s each on one H100.", "rev-vdW-DF2 scan of a sheet's lattice constant in the DFT code (3 atoms): 51 s on 8 vCPUs (Intel Xeon).", "rev-vdW-DF2 relaxation of a clean slab, 2 runs (48 atoms): 15 to 245 s each on 16 vCPUs (Intel Xeon).", "rev-vdW-DF2 single point of a clean slab, with the search for lower states, in the DFT code (48 atoms): 75 s on 16 vCPUs (AMD EPYC 9755).", "rev-vdW-DF2 states of a free atom in the DFT code (1 atoms): 87 s on 8 vCPUs (Intel Xeon).", "rev-vdW-DF2 points that settle a saddle, and its search for lower states, in the DFT code (49 atoms): 53 s on one H100.", "rev-vdW-DF2 points that settle a minimum, and its search for lower states, in the DFT code, 2 runs (49 atoms): 22 to 26 s each on one H100.", "PBEsol scan of a sheet's lattice constant in the DFT code (3 atoms): 34 s on 8 vCPUs (Intel Xeon).", "PBEsol relaxation of a clean slab, 2 runs (48 atoms): 13 to 53 s each on 16 vCPUs (AMD EPYC, Intel Xeon).", "PBEsol single point of a clean slab, with the search for lower states, in the DFT code (48 atoms): 61 s on 16 vCPUs (AMD EPYC 9755).", "PBEsol states of a free atom in the DFT code (1 atoms): 9 s on 8 vCPUs (AMD EPYC).", "PBEsol points that settle a saddle, and its search for lower states, in the DFT code (49 atoms): 44 s on one H100.", "PBEsol points that settle a minimum, and its search for lower states, in the DFT code, 2 runs (49 atoms): 22 to 24 s each on one H100.", "HSE06+D3(BJ) single point of a clean slab, with the search for lower states, in the DFT code (48 atoms): 33 s on one H100.", "HSE06+D3(BJ) states of a free atom in the DFT code (1 atoms): 36 s on 8 vCPUs (AMD EPYC).", "HSE06+D3(BJ) single point of a clean slab, for its band edges, in the DFT code (48 atoms): 9 s on one H100.", "HSE06+D3(BJ) single points, with the search for lower states, in the DFT code (49 atoms): 80 s on one H100."]}